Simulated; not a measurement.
{"formula": "LaFeBN", "space_group": "P4/nmm", "property": "altermagnetism and spin splitting", "method": {"name": "r²SCAN", "program": "dft", "known_error": "Its classing of a given order agreed with a second analysis for all 137 antiferromagnets in our tests, so it is as sure as the calculated order and structure."}, "notes": ["The remaining notes are on the crystal's structure and ground state.", "r²SCAN can give a metal moments that are too large, or that the real one lacks, and can choose the wrong order.", "r²SCAN puts the magnetic metals Cr, Fe and Co too low in energy beside many of their compounds, so this crystal's energy above the hull may be too high."], "structure": {"origin_choice": 2, "cell": {"a": 3.652, "c": 8.02}, "sites": [["La", "2c", 0.25, 0.25, 0.3283], ["Fe", "2a", 0.75, 0.25, 0], ["B", "2c", 0.25, 0.25, 0.8348], ["N", "2c", 0.25, 0.25, 0.6539]], "relaxed_in": "r²SCAN", "starting_structure": "a calculated one from the Alexandria database"}, "values": {"is_altermagnet": false, "largest_spin_moment_within_a_sphere_μB": 2.09}, "ground_state": {"method": "r²SCAN", "program": "dft", "energy_above_hull_meV_per_atom": 83, "magnetic_order": "antiferromagnetic"}, "notes_on_the_results": {"notes": ["In the calculated order, spins are parallel out to 7.75 Å, and opposed in all of the Fe–Fe pairs at 8.02 Å and in none at 8.17 Å. The real crystal's pattern can be another.", "It isn't an altermagnet, since a translation takes one spin's atoms to the other's, which makes the two spins' bands the same at every k-point. None of the orders that were searched is one."]}}